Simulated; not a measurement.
{"formula": "Pd2ZrSn", "space_group": "Fm-3m", "property": "relaxed structure and ground state", "method": {"name": "optB88-vdW", "program": "VASP 6.6.1", "in_general": "The crystal is relaxed with density functional theory in VASP, a plane-wave PAW code, using optB88-vdW, a nonlocal van der Waals functional, with spin. DFT starts from a learned potential's guess (PET-MAD or PET-OMat) where that lies near the starting structure, and from the starting structure too where the guess goes far. A few collinear magnetic orders are tried wherever a moment survives, and the relaxation keeps the starting symmetry unless such an order lowers it. All this is at 0 K, for perfectly ordered crystals, without zero-point energy, spin–orbit coupling or a Hubbard U. VASP gives the energies, forces and stresses, and our own optimiser moves the atoms and the cell, with the stress corrected for the finite cutoff."}, "values": {"volume_Å3_per_atom": 18.21, "density_g_per_cm3": 9.64, "formation_energy_eV_per_atom": -0.722, "band_gap_eV": 0.0, "magnetic_order": "none"}, "structure": {"cell": {"a": 6.629}, "sites": [["Pd", "8c", 0.25, 0.25, 0.25], ["Zr", "4a", 0, 0, 0], ["Sn", "4b", 0.5, 0.5, 0.5]], "relaxed_in": "optB88-vdW", "starting_structure": "a calculated one from the Materials Cloud three-dimensional crystals database, as copied in the data set Massive Atomic Diversity", "before_relaxation": {"space_group": "Fm-3m", "cell": {"a": 6.542}, "sites": [["Pd", "8c", 0.25, 0.25, 0.25], ["Zr", "4a", 0, 0, 0], ["Sn", "4b", 0.5, 0.5, 0.5]]}}, "notes_on_the_results": {"notes": ["Relaxed Pd₂ZrSn: space group Fm-3m, 4 atoms in the primitive cell, 18.21 Å³ per atom, 9.64 g/cm³", "Neighbours: Pd has 4 Sn at 2.87 Å, 4 Zr at 2.87 Å and 6 Pd at 3.31 Å. Zr has 8 Pd at 2.87 Å and 6 Sn at 3.31 Å. Sn has 8 Pd at 2.87 Å and 6 Zr at 3.31 Å.", "Formation energy: −0.722 eV per atom, from fcc Pd (space group Fm-3m, ferromagnetic in optB88-vdW, unlike the real metal), hcp Zr (space group P6_3/mmc) and grey Sn (space group Fd-3m).", "Magnetism: no moments. No lower state came from starting with parallel spins.", "Band gap (optB88-vdW): none, so it is a metal. The density of states at the Fermi level, averaged over about 0.1 eV, is 0.44 per eV per atom."]}, "run_times": {"this_calculation": ["VASP, optB88-vdW single point, 3 runs (4 atoms, light settings): from 19 s (4×4×4 k-mesh, spin-polarised) to 42 s (7×7×7 k-mesh, spin-polarised) on 16 vCPUs, summing to 85 s.", "The learned potential PET-OMat, finite-difference Hessian to precondition DFT's relaxation, 2 runs (4 atoms): 10 to 12 s each on 4 vCPUs (AMD EPYC).", "VASP, optB88-vdW relaxation, 2 runs (4 atoms, 3 steps): 83 s (7×7×7 k-mesh) and 97 s (12×12×12 k-mesh) on 16 vCPUs (AMD EPYC).", "VASP, optB88-vdW single point with band energies (4 atoms, 9×9×9 k-mesh, bands at 68 k-points): 49 s on 16 vCPUs (AMD EPYC).", "Together these used 85 vCPU-minutes."]}}